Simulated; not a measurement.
{"formula": "Ce7Ni3", "space_group": "P6_3mc", "property": "relaxed structure and formation energy", "method": {"name": "r²SCAN", "program": "dft", "known_error": "On alloys and other crystals with few anions or none in our tests, it missed measured formation enthalpies by 0.05 eV per atom and volumes by 1.5% on average."}, "notes": ["The hull is built from a list of measured and predicted phases of these elements, in the same method. Most of those were relaxed by a learned potential and then loosely by DFT, which in a few left the potential's cell as it was.", "In our tests the cohesive energies of 22 transition metals missed by 0.4 eV per atom on average, and a compound carries its elements' errors in proportion.", "The states at the Fermi level are averaged over about 0.1 eV.", "A label such as Ce1 counts that element's sites, in the structure's order.", "The formation energy is relative to fcc Ce and ferromagnetic fcc Ni.", "Our list of phases has no other structure of this formula, so none was compared.", "r²SCAN leaves the 4f electron of trivalent Ce at the Fermi level, which can make an insulator a metal. A partly filled 4f shell has several states in r²SCAN, and a calculation can end in one that is up to 0.1 eV per atom above the lowest.", "r²SCAN can give a metal moments that are too large, or that the real one lacks, and can choose the wrong order.", "The moment on Ce is the spin alone, without the orbital moment, which opposes the spin and is usually larger."], "caution": "Some of these results are doubtful; see the notes after them.", "structure": {"cell": {"a": 9.637, "c": 6.132}, "sites": [["Ce", "2b", "1/3", "2/3", 0], ["Ce", "6c", 0.1268, 0.8732, 0.2071], ["Ce", "6c", 0.4585, 0.5415, 0.4916], ["Ni", "6c", 0.1863, 0.8137, 0.7433]], "relaxed_in": "r²SCAN", "before_relaxation": {"source": "a measured one from the Crystallography Open Database", "space_group": "P6_3mc", "cell": {"a": 9.92, "c": 6.33}, "sites": [["Ce", "2b", "1/3", "2/3", 0], ["Ce", "6c", 0.125, 0.875, 0.2112], ["Ce", "6c", 0.4609, 0.5391, 0.5123], ["Ni", "6c", 0.1882, 0.8118, 0.7608]]}}, "values": {"formation_energy_eV_per_atom": -0.136, "energy_above_hull_meV_per_atom": 96, "cohesive_energy_eV_per_atom": 4.31, "band_gap_eV": 0.0, "states_at_fermi_level_per_eV_per_atom": 1.92, "unenhanced_sommerfeld_coefficient_mJ_per_K2_per_mol_of_atoms": 4.52, "density_g_per_cm3": 7.79, "volume_Å3_per_atom": 24.66, "magnetic_order": "antiferromagnetic", "kind_of_order_is_decided_in_this_method": false, "net_moment_μB_per_formula_unit": 0.0, "dimensions_of_bonding": 3, "is_polar": true, "nearest_neighbours_Å": {"Ce–Ni": 2.76}, "neighbours": {"Ce1": "3 Ni at 2.92 Å and 12 Ce (3 at 3.47, 6 at 3.67 and 3 at 3.75 Å)", "Ce2": "4 Ni (2 at 2.76, 1 at 3.01 and 1 at 3.43 Å) and 11 Ce at 3.48 to 3.73 Å", "Ce3": "4 Ni (2 at 2.76 and 2 at 3.45 Å, the nearest two 100° apart) and 11 Ce at 3.36 to 3.75 Å", "Ni": "9 Ce (6 at 2.76 to 3.01 and 3 at 3.43 to 3.45 Å)"}, "lowest_mixture_of_other_formulas": [{"formula": "CeNi", "space_group": "Fd-3m", "share_of_atoms": 0.6, "formation_energy_eV_per_atom": -0.386, "structure_is_from": "Alexandria"}, {"formula": "Ce", "share_of_atoms": 0.4}], "energy_above_that_mixture_meV_per_atom": 96}, "measured": ["Measured at an unlisted temperature: a = 9.920 Å and c = 6.330 Å (Roof et al., Acta Crystallographica 14, 1084, 1961; COD 2310310). The relaxed volume is 8.6% smaller. In the measured cell, the relaxed fractional coordinates put every atom within 0.08 Å of its measured place.", "The measured magnetic order of its Ce atoms is antiferromagnetic, down to 0.35 K, by AC magnetic susceptibility, on a polycrystal (Umeo, thesis, 1996).", "The measured Néel temperature of its Ce atoms is 1.9 K, by AC magnetic susceptibility, on a polycrystal (Umeo, thesis, 1996).", "The measured bulk modulus is 24.6 GPa, at room temperature, by x-ray diffraction under pressure, on a powder (Umeo, thesis, 1996).", "A real order can be non-collinear, or repeat over a longer distance than any of the few arrangements that are calculated.", "Measured: Sommerfeld coefficient 917 mJ/(K²·mol of atoms) (Th7Fe3 type, low-temperature value, specific heat).", "Measured: band gap 0 eV (Th7Fe3 type, a metal, no gap)."], "notes_on_the_results": {"notes": ["DFT reaches this structure both by itself and after a learned potential has taken the relaxation's first steps. No distortion of lower symmetry was looked for, except any that an order of spins or orbitals brings, so the crystal may be unstable against one.", "Its volume ends 9% smaller than in the measured structure from which it began, which is beyond the usual error.", "The magnetic order is undecided, since the lowest states are too close to rank with confidence."]}, "run_times": {"relaxation_and_ground_state": ["r²SCAN single point, with its SCF unconverged, 2 runs (20 atoms, 36 k-points, spin-polarised): 12 to 13 min each on 4 vCPUs (AMD EPYC).", "r²SCAN single point, with its SCF unconverged, 23 runs (20 atoms, 96 k-points, spin-polarised, light settings): 6.4 to 36 min each on 16 vCPUs, summing to 5.2 h.", "r²SCAN single point, 54 runs (spin-polarised): from 2.5 min to 63 min (both of those: 20 atoms, 96 k-points, light settings) on 16 vCPUs, summing to 17 h.", "r²SCAN single point (20 atoms, 96 k-points, light settings): 2.2 min on 4 vCPUs (AMD EPYC).", "r²SCAN single point, 24 runs (20 atoms, 96 k-points, spin-polarised, light settings): 11 to 82 min each on 32 vCPUs, summing to 11 h.", "r²SCAN relaxation, 4 runs (20 atoms, spin-polarised): from 23 min (45 k-points, 5 steps) to 67 min (96 k-points, 5 steps) on 16 vCPUs, summing to 2.3 h.", "r²SCAN relaxation, 3 runs (20 atoms, spin-polarised): from 44 min (96 k-points, 5 steps) to 2.0 h (175 k-points, 11 steps) on 32 vCPUs (AMD EPYC), summing to 4.4 h.", "r²SCAN relaxation, with its SCF unconverged, 5 runs (20 atoms, spin-polarised): from 5.7 min (45 k-points) to 14 min (96 k-points) on 16 vCPUs, summing to 49 min.", "r²SCAN single point with band energies (20 atoms, 200 k-points, bands at 99 k-points, spin-polarised): 33 min on 16 vCPUs (Intel Xeon).", "Together these used 906 vCPU-hours."]}}